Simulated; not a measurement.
{"formula": "C16H24Mn2N2O10", "space_group": "P-1", "property": "electric field gradients and quadrupole couplings", "method": {"name": "r²SCAN+rVV10", "program": "dft", "known_error": "In our tests on 74 crystals, none a known magnet or with a U, 83 quadrupole couplings lay typically 10% from the measured ones, but small ones can be far off, and in four salts with nearly degenerate d orbitals Fe's Mössbauer splittings were mostly 1.6 to 3 times too large."}, "notes": ["The gradients are for atoms at rest. Vzz is the tensor's principal value of largest size. A coupling is the size of eQVzz/h, for the isotope's tabulated quadrupole moment Q (Stone, IAEA, INDC(NDS)-0833, 2021). A site's number counts its element's sites in the structure's order.", "The gradients are those of the magnetic state, whose order, uneven filling of the orbitals or slight distortion can give a site a gradient or an asymmetry that the structure's symmetry forbids. Where it makes a site's atoms differ, the largest is given. An NQR line leaves out the hyperfine field of that order, which would split it.", "Our tests had no ²H, and no ¹⁴N in a molecule. Where water or a CH₃, NH₃ or NH₄ group turns, a measured coupling is an average, and can be far smaller.", "The remaining notes are on the crystal's structure and ground state.", "Without a U, the gap in r²SCAN+rVV10 of a compound with moments on an open d shell can be several times too narrow.", "r²SCAN+rVV10 can choose the wrong magnetic order, or give one to a crystal that really has none."], "caution": "Some of these results are doubtful; see the notes after them.", "structure": {"cell": {"a": 6.412, "b": 7.955, "c": 10.248, "alpha": 100.66, "beta": 102.93, "gamma": 105.63}, "sites": [["N", "2i", 0.0508, 0.2819, 0.0418], ["H", "2i", 0.0184, 0.5108, 0.8386], ["H", "2i", 0.06, 0.4021, 0.3783], ["H", "2i", 0.051, 0.9889, 0.7633], ["H", "2i", 0.2553, 0.205, 0.83], ["H", "2i", 0.2442, 0.6479, 0.9893], ["H", "2i", 0.2454, 0.4579, 0.6912], ["H", "2i", 0.1829, 0.7308, 0.8404], ["H", "2i", 0.3431, 0.491, 0.1672], ["H", "2i", 0.2493, 0.0463, 0.9296], ["H", "2i", 0.2837, 0.2914, 0.225], ["H", "2i", 0.3958, 0.5508, 0.584], ["H", "2i", 0.3921, 0.2962, 0.0808], ["Mn", "2i", 0.3982, 0.9693, 0.3541], ["C", "2i", 0.0218, 0.8393, 0.0813], ["C", "2i", 0.039, 0.4165, 0.4821], ["C", "2i", 0.1091, 0.6483, 0.9035], ["C", "2i", 0.1431, 0.0961, 0.8579], ["C", "2i", 0.1479, 0.7505, 0.5205], ["C", "2i", 0.2598, 0.4342, 0.5859], ["C", "2i", 0.281, 0.3434, 0.1331], ["C", "2i", 0.3357, 0.2707, 0.5562], ["O", "2i", 0.1448, 0.7891, 0.4063], ["O", "2i", 0.2299, 0.896, 0.1452], ["O", "2i", 0.2876, 0.1842, 0.4309], ["O", "2i", 0.2976, 0.8351, 0.6342], ["O", "2i", 0.4496, 0.2341, 0.6578]], "relaxed_in": "r²SCAN+rVV10", "starting_structure": "a measured one from the Crystallography Open Database"}, "values": {"sites": {"N": {"Vzz_1e21_V_per_m2": -7.85, "asymmetry": 0.06, "isotope": "14N", "quadrupole_coupling_size_MHz": 3.88, "highest_NQR_line_MHz": 2.97}, "H1": {"Vzz_1e21_V_per_m2": 2.69, "asymmetry": 0.08, "isotope": "2H", "quadrupole_coupling_size_MHz": 0.186, "highest_NQR_line_MHz": 0.143}, "H2": {"Vzz_1e21_V_per_m2": 2.76, "asymmetry": 0.02, "isotope": "2H", "quadrupole_coupling_size_MHz": 0.19, "highest_NQR_line_MHz": 0.144}, "H3": {"Vzz_1e21_V_per_m2": 2.74, "asymmetry": 0.04, "isotope": "2H", "quadrupole_coupling_size_MHz": 0.19, "highest_NQR_line_MHz": 0.144}, "H4": {"Vzz_1e21_V_per_m2": 2.72, "asymmetry": 0.02, "isotope": "2H", "quadrupole_coupling_size_MHz": 0.188, "highest_NQR_line_MHz": 0.142}, "H5": {"Vzz_1e21_V_per_m2": 2.79, "asymmetry": 0.07, "isotope": "2H", "quadrupole_coupling_size_MHz": 0.193, "highest_NQR_line_MHz": 0.148}, "H6": {"Vzz_1e21_V_per_m2": 2.82, "asymmetry": 0.05, "isotope": "2H", "quadrupole_coupling_size_MHz": 0.195, "highest_NQR_line_MHz": 0.149}, "H7": {"Vzz_1e21_V_per_m2": 2.6, "asymmetry": 0.07, "isotope": "2H", "quadrupole_coupling_size_MHz": 0.18, "highest_NQR_line_MHz": 0.138}, "H8": {"Vzz_1e21_V_per_m2": 2.61, "asymmetry": 0.08, "isotope": "2H", "quadrupole_coupling_size_MHz": 0.18, "highest_NQR_line_MHz": 0.139}, "H9": {"Vzz_1e21_V_per_m2": 2.78, "asymmetry": 0.03, "isotope": "2H", "quadrupole_coupling_size_MHz": 0.192, "highest_NQR_line_MHz": 0.145}, "H10": {"Vzz_1e21_V_per_m2": 2.6, "asymmetry": 0.08, "isotope": "2H", "quadrupole_coupling_size_MHz": 0.18, "highest_NQR_line_MHz": 0.139}, "H11": {"Vzz_1e21_V_per_m2": 2.68, "asymmetry": 0.03, "isotope": "2H", "quadrupole_coupling_size_MHz": 0.185, "highest_NQR_line_MHz": 0.141}, "H12": {"Vzz_1e21_V_per_m2": 2.85, "asymmetry": 0.09, "isotope": "2H", "quadrupole_coupling_size_MHz": 0.197, "highest_NQR_line_MHz": 0.152}, "Mn": {"Vzz_1e21_V_per_m2": 5.88, "asymmetry": 0.08, "Vzz_axis": "towards a neighbouring O", "isotope": "55Mn", "quadrupole_coupling_size_MHz": 46.9, "highest_NQR_line_MHz": 14.1}, "C1": {"Vzz_1e21_V_per_m2": 3.41, "asymmetry": 0.6}, "C2": {"Vzz_1e21_V_per_m2": -0.86, "asymmetry": 0.46}, "C3": {"Vzz_1e21_V_per_m2": 3.3, "asymmetry": 0.08}, "C4": {"Vzz_1e21_V_per_m2": 1.23, "asymmetry": 0.57}, "C5": {"Vzz_1e21_V_per_m2": 3.87, "asymmetry": 0.47}, "C6": {"Vzz_1e21_V_per_m2": 0.67, "asymmetry": 0.95}, "C7": {"Vzz_1e21_V_per_m2": 3.49, "asymmetry": 0.04}, "C8": {"Vzz_1e21_V_per_m2": 3.97, "asymmetry": 0.48}, "O1": {"Vzz_1e21_V_per_m2": -11.5, "asymmetry": 0.74, "isotope": "17O", "quadrupole_coupling_size_MHz": 7.11, "highest_NQR_line_MHz": 1.96}, "O2": {"Vzz_1e21_V_per_m2": -13.5, "asymmetry": 0.71, "isotope": "17O", "quadrupole_coupling_size_MHz": 8.36, "highest_NQR_line_MHz": 2.32}, "O3": {"Vzz_1e21_V_per_m2": -11.4, "asymmetry": 0.78, "isotope": "17O", "quadrupole_coupling_size_MHz": 7.08, "highest_NQR_line_MHz": 1.94}, "O4": {"Vzz_1e21_V_per_m2": -11.5, "asymmetry": 0.77, "isotope": "17O", "quadrupole_coupling_size_MHz": 7.09, "highest_NQR_line_MHz": 1.95}, "O5": {"Vzz_1e21_V_per_m2": -11.4, "asymmetry": 0.76, "isotope": "17O", "quadrupole_coupling_size_MHz": 7.07, "highest_NQR_line_MHz": 1.95}}}, "ground_state": {"method": "r²SCAN+rVV10", "program": "dft", "energy_above_hull_meV_per_atom": 122, "magnetic_order": "antiferromagnetic"}, "notes_on_the_results": {"notes": ["By Löwdin's projections, Mn's d orbitals hold 5.23 electrons, and dxy + dx²−y² − (dxz + dyz)/2 − dz² is +0.06, with z along the axis of Vzz. These counts move charge from anions to cations, so they compare only between sites with like neighbours, and to about 0.03 electron. A positive imbalance makes Vzz more positive, but uneven p orbitals, which aren't counted, often outweigh it.", "Where the asymmetry is near 1, Vzz's sign and axis say little."]}, "run_times": {"this_property": ["r²SCAN+rVV10 single point with electric field gradients (54 atoms, 96 k-points, spin-polarised): 1.9 min on 16 vCPUs (AMD EPYC).", "r²SCAN+rVV10 single point (54 atoms, 96 k-points, spin-polarised): 2.5 min on 16 vCPUs (AMD EPYC).", "Together these used 70 vCPU-minutes."]}}